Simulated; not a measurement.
{"formula": "BaCaAg", "space_group": "P2_1/c", "property": "surface energy and work function", "of": {"face": "(1 0 0)", "termination": "Ba, with Ag at 0.27 Å beneath it as cut"}, "method": {"name": "r²SCAN on a slab", "program": "dft", "known_error": "In our r²SCAN tests, work functions were 0.2 eV too low on average and up to 0.7 (37 faces of 16 crystals), and five elements' mean surface energies within 21% of measurement; compounds' are untested."}, "notes": ["The slab was started in the crystal's magnetic order, and no other was tried at the face.", "The surface stress is rough: in our test on one face of a metal, it went from 0.8 to 1.9 N/m with the mesh and the thickness.", "The cut breaks 13.6 Ba–Ag (3.48 to 3.66 Å), 10.2 Ba–Ba (4.19 to 4.25 Å) and 3.4 Ag–Ag (3.11 Å) bonds per nm², for the two new faces together.", "The slab is bare and stoichiometric. A learned potential (PET-OMat) chose its cut and starting positions, from which r²SCAN relaxed it. A reconstruction may have been missed, and no other thickness was tried."], "caution": "The crystal's structure or ground state is in some doubt; see the notes after the results.", "structure": {"cell": {"a": 8.197, "b": 6.869, "c": 8.582, "beta": 108.82}, "sites": [["Ba", "4e", 0.1428, 0.1231, 0.3614], ["Ca", "4e", 0.4231, 0.6497, 0.3061], ["Ag", "4e", 0.1774, 0.5954, 0.5197]], "relaxed_in": "r²SCAN", "starting_structure": "a calculated one from the Alexandria database", "slab": {"atoms": 24, "thickness_A": 15.5, "surface_cell": {"a": 6.87, "b": 8.58, "gamma": 90.0}}}, "values": {"surface_energy_J_per_m2": 0.42, "work_function_eV": 2.26, "tensile_surface_stress_averaged_over_directions_N_per_m": 0.5, "outer_atoms_move_out_from_slab_middle_A": {"Ba": 0.1}}, "ground_state": {"method": "r²SCAN", "program": "dft", "energy_above_hull_meV_per_atom": 32, "magnetic_order": "none"}, "notes_on_the_results": {"notes": ["Another cut of this face gives 0.5 J/m².", "The remaining notes are on the crystal's structure and ground state.", "No moments are counted, by the atomic spheres and the net moment, but the run that gives the ground state's energy is spin-polarised, which the real crystal may not be. Its spin density's absolute value adds up to 0.17 μB per atom. Other results here may be for a state without spin."]}, "run_times": {"this_property": ["The learned potential PET-OMat, first guess at the structure, which DFT may not use (12 atoms): 15 s on 4 vCPUs (AMD EPYC).", "The learned potential PET-OMat, screening and relaxations of candidate slabs, 3 runs (at most 96 atoms): from 27 s (1 face) to 4.0 min (16 faces) on 16 vCPUs, summing to 5.2 min.", "r²SCAN relaxation in a fixed cell, 5 runs (24 atoms, spin-polarised, cell with vacuum): from 4.7 min (30 k-points, 4 steps) to 17 min (25 k-points, 4 steps) on 16 vCPUs (Intel Xeon), summing to 63 min.", "r²SCAN single point, 8 runs (spin-polarised): from 2.3 min (12 atoms, 448 k-points) to 12 min (24 atoms, 49 k-points, cell with vacuum) on 16 vCPUs, summing to 44 min.", "Together these used 30 vCPU-hours.", "These runs were for 5 cuts of its faces together."]}}